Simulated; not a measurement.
{"formula": "TbMoO4F", "space_group": "P2_1/c", "property": "effective masses", "method": {"name": "r²SCAN without spin–orbit coupling or phonons, as the bare bands' conductivity masses, averaged over each edge's carriers at 300 K", "program": "Our DFT code and BoltzTraP2 26.3.1"}, "notes": ["A carrier's mass is the harmonic mean over directions.", "The distance to the next band is the least at one k-point, among the states within 0.1 eV of the edge.", "Real 4f levels, which are left out, can lie within the gap, and then take the place of a band edge.", "Coordinates of k are in the reciprocal axes of the conventional cell.", "The remaining notes are on the crystal's structure and ground state.", "Tb is calculated as trivalent, with its 4f electrons held in the core, so their moment and levels are left out. Its PAW file is pslibrary's, regenerated with an added f projector that was set by agreement with VASP.", "Tb's filled 4f level can really lie above the anions' bands, and narrow the gap greatly.", "The gap in r²SCAN is usually too narrow, unless a real 4f level lies inside it."], "caution": "Some of these results are doubtful; see the notes after them.", "values": {"electron_mass_mₑ": 3.7, "electron_masses_by_direction_mₑ": {"at 4° from a": 2.4, "at 4° from the normal to the ab plane": 2.8, "along b": 26}, "electron_density_of_states_mass_mₑ": 6.0, "effective_density_of_conduction_states_at_300_K_per_cm3": 3.7e+20, "conduction_bottom_at": "zone-boundary point k = (0, 0.5, 0.5)", "distance_to_the_next_conduction_band_eV": 0.0, "hole_mass_mₑ": 3.7, "hole_masses_by_direction_mₑ": {"at 20° from [101]": 2.3, "along b": 3.0, "at 5° from [10−1]": 26}, "hole_density_of_states_mass_mₑ": 4.7, "effective_density_of_valence_states_at_300_K_per_cm3": 2.5e+20, "valence_top_at": "zone-boundary point k = (0.5, 0, 0)", "distance_to_the_next_valence_band_eV": 0.02}, "structure": {"cell": {"a": 5.217, "b": 12.321, "c": 6.674, "beta": 113.07}, "sites": [["Tb", "4e", 0.1386, 0.0516, 0.3], ["Mo", "4e", 0.422, 0.1432, 0.8706], ["O", "4e", 0.1931, 0.0657, 0.9614], ["O", "4e", 0.264, 0.6535, 0.4079], ["O", "4e", 0.3079, 0.2242, 0.2935], ["O", "4e", 0.495, 0.0693, 0.6644], ["F", "4e", 0.0453, 0.5987, 0.9622]], "relaxed_in": "r²SCAN", "starting_structure": "a calculated one from the Materials Project"}, "ground_state": {"method": "r²SCAN", "program": "our DFT code", "energy_above_hull_meV_per_atom": 0, "magnetic_order_without_4f_moments": "none"}, "notes_on_the_results": {"notes": ["Two bands meet at the conduction bottom."], "on_the_method": {"known_error": "We have no test on bands as narrow as its electrons' and holes', whose masses depend strongly on the functional, and whose real carriers often hop as small polarons."}}, "run_times": {"this_property": ["Our DFT code, r²SCAN single point with band energies, 6 runs (28 atoms, 24 k-points): from 11 s (bands at 26 k-points) to 63 s (bands at 320 k-points) on 16 vCPUs (AMD EPYC), summing to 3.1 min.", "Our DFT code, r²SCAN single point with band energies (28 atoms, 24 k-points, bands at 1 k-point): 15 s on 4 vCPUs (AMD EPYC).", "BoltzTraP2, band interpolation and Boltzmann transport (28 atoms, 16 bands, 464 irreducible k-points): 26 s on 4 vCPUs (Intel Xeon).", "Together these used 53 vCPU-minutes."]}}